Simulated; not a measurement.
{"formula": "Rb3WI2F6", "space_group": "C2/m", "property": "magnetic ground state among collinear orders", "method": {"name": "r²SCAN+U (U = 3 eV on W)", "program": "dft", "known_error": "On oxides and halides with a U in our tests, it told rightly whether a magnet has a net moment or is an antiferromagnet in 158 of 184, missed measured ordered moments by 0.3 μB on average, and gave an order to 10 of 11 that really have none. Its competing phases and elements may have used any of our builds. Put on one zero, their energies agreed within 0.13 meV per atom in nine of ten, but about one magnetic run in fifty ended in another state."}, "notes": ["The moments are spins alone, and a site's is that within a sphere whose radius is about 0.4 of its atom's shortest bond. That holds only a third to three quarters of a 4d or 5d ion's spin.", "A label such as F1 counts that element's sites, in the structure's order.", "The values with spin–orbit coupling rest on a further run, with no atom moved and the spins started along c. All the others leave it out.", "The gap in r²SCAN+U may be too narrow, but a U on Mo or W can also open a gap in a crystal that is really a metal.", "The magnetic orders were compared without spin–orbit coupling, which is strong on W, and can change which is lowest.", "A U can give moments to a compound with one d electron that really has none, as it does the metal SrVO₃, and VO₂, whose ions really pair."], "caution": "Some of these results are doubtful; see the notes after them.", "structure": {"cell": {"a": 17.261, "b": 8.078, "c": 5.634, "beta": 90.81}, "sites": [["Rb", "2a", 0, 0, 0], ["Rb", "4f", 0.25, 0.25, 0.5], ["W", "2d", 0, 0.5, 0.5], ["I", "4i", 0.1991, 0, 0.9971], ["F", "4i", 0.3878, 0, 0.4983], ["F", "8j", -0.0017, 0.3273, 0.7268]], "relaxed_in": "r²SCAN+U (U = 3 eV on W)", "starting_structure": "a calculated one from the Alexandria database"}, "values": {"magnetic_order": "ferromagnetic", "kind_of_order_is_decided_in_this_method": false, "net_moment_μB_per_formula_unit": 1.0, "magnetisation_T": 0.03, "site_moments_μB": {"W": 0.45, "F1": 0.03}, "with_spin_orbit": {"sizes_of_spin_moments_μB": {"W": 0.41}, "net_spin_moment_μB_per_formula_unit": 0.93}, "without_it_on_the_same_k_points": {"sizes_of_spin_moments_μB": {"W": 0.45}, "net_spin_moment_μB_per_formula_unit": 1.0}}, "ground_state": {"method": "r²SCAN+U", "program": "dft", "energy_above_hull_meV_per_atom": 76}, "notes_on_the_results": {"notes": ["The lowest orders that were compared lie within 1 meV per magnetic atom of each other, so in this method the crystal would order only below about 10 K, if at all, unless other pairs of spins couple more strongly.", "The magnetic order is undecided, since the lowest states are too close to rank with confidence. One of them has opposed spins and no net moment, and the values are for another.", "This is the lowest state found from seven collinear starts. With the two compared states relaxed and with the full k-points, the best other state, in which the share of W–W pairs that are opposed is none at 5.63 Å, none at 8.08 Å and all at 9.53 Å, lies 0.1 meV per W higher.", "The electrons with a U may settle in several states, and this is the lowest that a search found in this cell."]}}